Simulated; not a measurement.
{"molecule": "CrOBr", "what": "The cross section and rate for the ionisation of bromooxochromium by electrons, with its polarisability, in the gas", "formula": "BrCrO", "about": "Each species is calculated as one molecule in vacuum, in its lowest form found. Molecules are chosen to fill series, and some have never been made.", "series": ["The ions of MOBr, in the gas", "The ions of Cr(O)X, in the gas", "The ions of CrOₙBr, in the gas", "The ions of CrOBrₙ, in the gas"], "method": {"structure": "The lowest form found of the neutral, a quartet, from starts that the learned potential OrbMol-v2 proposed. It was relaxed in ωB97X-D3(BJ), in PySCF.", "cross_section": "The binary-encounter-Bethe (BEB) model of Kim and Rudd (Phys. Rev. A 50, 3954), a formula with no fitted constant, on the binding and kinetic energies of Hartree–Fock orbitals from PySCF 2.15.1. Those are in def2-TZVP. The level with the largest share (61%) of the orbital that ωB97X-D3(BJ)'s ion lacks is moved to ωB97M-V's vertical ionisation energy, as is any that lies above that, and the others keep Hartree–Fock's energies, which are often too deep. The rates depend strongly on those levels, so they're rougher than the peak. It's the total over all the ions that a collision gives, but leaves out excitation followed by autoionisation. Orbitals of like energies are listed together. Atoms beyond Ne have that basis uncontracted, and SBKJC core potentials, after Huo and Kim (Chem. Phys. Lett. 319, 576). Ionisation from those cores is left out.", "on_G₀W₀'s_levels": "The same sum, on ωB97X-D3(BJ)'s orbitals in that basis, with their binding energies from PySCF's G₀W₀ (density-fitted, by analytic continuation), and with no level moved. Each estimates a band of the photoelectron spectrum, without spin–orbit coupling, though beyond about 20 eV a real band often breaks up into satellites. Levels that DFT puts deeper than 40 eV only keep DFT's energies, and are marked so. A level's make-up is Löwdin's, in the free atoms' orbitals. Each spin has levels of its own, which only roughly stand for the ion's multiplets.", "dipole_and_polarisability": "ωB97M-V without its VV10 term, in PySCF, with all electrons in x2c-TZVPPall and diffuse functions. The polarisability is the electronic part alone, from the dipole in small static fields."}, "checks_against_measurements": ["On 1 measured peak cross section of a transition metal's compound, BEB on Hartree–Fock's levels is off by 0.30 Å² (2.0%), but that is too few to judge. BEB on G₀W₀'s levels is off by 9.7%.", "The rates, and the cross sections away from the peak, aren't checked.", "On 23 measured first photoelectron bands of transition metals' compounds (mostly closed shells), G₀W₀ is off by a mean of 0.25 eV (2.6%) and at most 0.7 eV, which passes the limit of 5% that was set beforehand. Their deeper levels aren't checked.", "On 16 measured polarisabilities (of hydrides, halides, three metallocenes and OsO4), ωB97M-V is off by a mean of 0.31 Å³ (3.6%), which passes the limit of 6% that was set beforehand, as do its trends. It had no case like this one, so this counts as unchecked."], "doubts": ["Some of these results are doubtful; see the notes after them."], "vertical_ionisation_energy_eV": {"ωB97M-V": 9.42, "PBE0-D3(BJ)": 9.31, "r²SCAN-D4": 9.13, "B2GP-PLYP-D3(BJ)": 9.66, "CCSD(T)": 9.28}, "Hartree–Fock_orbitals_[binding_eV,kinetic_eV,electrons]": [[10.7, 25.2, 1], [10.8, 30.6, 1], [11.0, 17.5, 2], [11.1, 58.2, 1, "moved to the ionisation energy"], [12.1, 22.0, 1], [12.1, 41.7, 1], [14.2, 81.8, 1], [15.2, 125.1, 2], [15.3, 143.6, 1], [15.7, 62.4, 1], [16.2, 73.9, 1], [17.2, 103.5, 1], [17.7, 65.5, 1], [27.1, 14.3, 2], [32.2, 82.7, 1], [36.2, 88.3, 1], [56.3, 82.8, 2], [58.7, 80.4, 1], [67.1, 83.7, 3], [92.9, 45.3, 1], [101.3, 45.8, 1], [560.3, 794.5, 2]], "BEB_cross_section_Å²": {"10 eV": 0.029, "12 eV": 0.419, "15 eV": 1.6, "20 eV": 3.51, "30 eV": 5.95, "50 eV": 7.89, "70 eV": 8.3, "100 eV": 8.15, "200 eV": 6.67, "500 eV": 4.07, "1000 eV": 2.52}, "its_peak": {"eV": 76, "Å²": 8.32}, "BEB_rate_coefficient_for_Maxwellian_electrons_m³_per_s": {"kT = 2 eV": {"value": 2.5e-16, "with_the_methods'_highest_and_lowest_ionisation_energies": [2.4e-16, 2.6e-16]}, "kT = 3 eV": {"value": 2e-15, "with_the_methods'_highest_and_lowest_ionisation_energies": [2e-15, 2.1e-15]}, "kT = 5 eV": {"value": 1.3e-14, "with_the_methods'_highest_and_lowest_ionisation_energies": [1.2e-14, 1.3e-14]}, "kT = 10 eV": {"value": 6.2e-14, "with_the_methods'_highest_and_lowest_ionisation_energies": [6.1e-14, 6.2e-14]}}, "on_G₀W₀'s_levels": {"G₀W₀_levels_[binding_eV,kinetic_eV,electrons,make-up]": [[9.5, 86.1, 1, "37% O 2p, 34% Cr 3d"], [10.7, 40.0, 1, "80% Br 4p"], [10.8, 35.3, 1, "82% Br 4p"], [11.0, 19.8, 2, "94% Br 4p"], [11.5, 55.4, 1, "57% Br 4p, 22% Cr 3d"], [11.9, 31.6, 1, "73% Br 4p"], [11.9, 126.4, 1, "85% Cr 3d"], [12.1, 102.1, 1, "64% Cr 3d, 29% Br 4p"], [13.2, 64.3, 2, "74% O 2p"], [13.3, 84.7, 2, "54% O 2p, 42% Cr 3d"], [13.6, 75.7, 1, "69% O 2p"], [14.3, 93.7, 1, "44% Cr 3d, 40% O 2p"], [23.7, 14.7, 2, "93% Br 4s"], [28.2, 85.9, 1, "84% O 2s"], [28.9, 87.2, 1, "86% O 2s"], [52.6, 83.1, 2, "100% Cr 3p", "DFT's"], [54.4, 81.3, 1, "96% Cr 3p", "DFT's"], [57.0, 83.7, 3, "99% Cr 3p", "DFT's"], [83.3, 45.3, 1, "98% Cr 3s", "DFT's"], [86.9, 45.7, 1, "98% Cr 3s", "DFT's"], [523.8, 793.9, 2, "100% O 1s", "DFT's"]], "BEB_cross_section_Å²": {"10 eV": 0.0197, "12 eV": 0.376, "15 eV": 1.71, "20 eV": 3.81, "30 eV": 6.46, "50 eV": 8.62, "70 eV": 9.15, "100 eV": 9.04, "200 eV": 7.46, "500 eV": 4.57, "1000 eV": 2.82}, "its_peak": {"eV": 78, "Å²": 9.18}, "BEB_rate_coefficient_for_Maxwellian_electrons_m³_per_s": {"kT = 2 eV": 2.5e-16, "kT = 3 eV": 2.1e-15, "kT = 5 eV": 1.3e-14, "kT = 10 eV": 6.7e-14}, "agreement": "Its first level, at 9.46 eV, is within 1% of ωB97M-V's vertical ionisation energy without its spin–orbit shift. Its peak is 10% above that on Hartree–Fock's levels, and its rate at kT = 3 eV is 4% above theirs."}, "in_ωB97M-V": {"dipole_moment_D": 2.3, "mean_polarisability_Å³": 8.76}, "atoms_in_ωB97X-D3(BJ)_Å": "Cr 0.000 0.000 0.000; O -0.523 -1.481 -0.051; Br 1.763 1.165 0.940", "notes_on_the_results": {"doubts": ["In the reference determinant of B2GP-PLYP-D3(BJ), CrOBr is a mixture of spins (⟨S²⟩ is 4.23, against 3.75 for a pure quartet), which makes B2GP-PLYP-D3(BJ) less sure.", "In ωB97M-V, CrOBr⁺ at the neutral's structure is a mixture of spins (⟨S²⟩ is 2.23, against 2.00 for a pure triplet), and no energy is corrected for that."]}, "run_times": ["ωB97X-D3(BJ) relaxations of a neutral species, with its vibrations, and its single points in four functionals and with spin–orbit coupling, and its ions at that structure, its Hartree–Fock orbitals and its dipole in small fields, in PySCF (3 atoms): 839 s on 4 vCPUs (AMD EPYC).", "ωB97X-D3(BJ) single points of a neutral and its cation, with the neutral's Hartree–Fock orbitals and G0W0 levels, in PySCF (3 atoms): 65 s on 4 vCPUs (AMD EPYC)."]}